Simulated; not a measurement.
{"formula": "Li2WO4", "space_group": "R-3", "property": "infrared spectrum", "method": {"name": "r²SCAN, from the harmonic vibrations at Γ and the Born charges", "program": "dft", "known_error": "In our tests of r²SCAN on 200 measured infrared and Raman lines of 41 crystals, half of the frequencies were within 1.6% and nine in ten within 7%, soft ones worst, but no intensity was compared with a measurement."}, "notes": ["By symmetry, the optical modes are 21Ag + 21Eg, seen in Raman spectra alone; and 20Au + 20Eu, seen in infrared spectra alone.", "Only a few kinds of bond are examined in naming a mode's motion, so it may also stretch others.", "The lines are at their harmonic, transverse frequencies. Stability away from Γ wasn't calculated. Intensities are areas, averaged over directions and for a mole of the formula as it's written. A relative one has the largest as 100, and is null where symmetry forbids the line. Brackets give the direction of the field that is absorbed. Only the main shares of the kinetic energy are given.", "The values leave out spin–orbit coupling.", "The remaining notes are on the crystal's structure and ground state.", "In a wide-gap oxide of Ti, V, Nb, Ta, Mo or W, the gap in r²SCAN is typically 0 to 15% below the measured edge of absorption, by our tests."], "structure": {"cell": {"a": 14.336, "c": 9.553}, "sites": [["Li", "18f", 0.0191, 0.2112, 0.4135], ["Li", "18f", 0.0241, 0.2148, 0.085], ["W", "18f", 0.0202, 0.2157, 0.7493], ["O", "18f", 0.0008, 0.3287, 0.7477], ["O", "18f", 0.0913, 0.2166, 0.9034], ["O", "18f", 0.0884, 0.2143, 0.5942], ["O", "18f", 0.098, 0.2073, 0.2495]], "relaxed_in": "r²SCAN", "starting_structure": "a measured one from the Crystallography Open Database"}, "values": {"infrared_active_lines": 40, "strongest_line_cm-1": 834, "its_intensity_km_per_mol": 1257, "total_intensity_km_per_mol": 3566, "highest_polar_longitudinal_frequency_cm-1": 957, "lines": [{"frequency_cm-1": 46, "symmetry": "Eg", "relative_intensity": null, "raman_active": true, "kinetic_energy": "W 68%, O 30%", "motion": "shifts WO₄ groups"}, {"frequency_cm-1": 57, "symmetry": "Ag", "relative_intensity": null, "raman_active": true, "kinetic_energy": "W 73%, O 24%", "motion": "shifts WO₄ groups"}, {"frequency_cm-1": 66, "symmetry": "Au (∥ c)", "relative_intensity": 0, "raman_active": false, "kinetic_energy": "W 72%, O 24%", "motion": "shifts WO₄ groups"}, {"frequency_cm-1": 72, "symmetry": "Eg", "relative_intensity": null, "raman_active": true, "kinetic_energy": "W 75%, O 21%", "motion": "shifts WO₄ groups"}, {"frequency_cm-1": 72, "symmetry": "Eu (⊥ c)", "relative_intensity": 0, "raman_active": false, "kinetic_energy": "W 76%, O 22%", "motion": "shifts WO₄ groups"}, {"frequency_cm-1": 79, "symmetry": "Ag", "relative_intensity": null, "raman_active": true, "kinetic_energy": "W 78%, O 20%", "motion": "shifts WO₄ groups"}, {"frequency_cm-1": 84, "symmetry": "Eg", "relative_intensity": null, "raman_active": true, "kinetic_energy": "W 69%, O 28%", "motion": "shifts WO₄ groups"}, {"frequency_cm-1": 84, "symmetry": "Au (∥ c)", "relative_intensity": 0, "raman_active": false, "kinetic_energy": "W 79%, O 20%", "motion": "shifts WO₄ groups"}, {"frequency_cm-1": 91, "symmetry": "Ag", "relative_intensity": null, "raman_active": true, "kinetic_energy": "W 74%, O 25%", "motion": "shifts WO₄ groups"}, {"frequency_cm-1": 93, "symmetry": "Eu (⊥ c)", "relative_intensity": 0, "raman_active": false, "kinetic_energy": "W 79%, O 20%", "motion": "shifts WO₄ groups"}, {"frequency_cm-1": 122, "symmetry": "Ag", "relative_intensity": null, "raman_active": true, "kinetic_energy": "O 88%", "motion": "turns WO₄ groups"}, {"frequency_cm-1": 126, "symmetry": "Au (∥ c)", "relative_intensity": 0, "raman_active": false, "kinetic_energy": "O 90%", "motion": "turns WO₄ groups"}, {"frequency_cm-1": 131, "symmetry": "Eg", "relative_intensity": null, "raman_active": true, "kinetic_energy": "O 76%, Li 15%", "motion": "turns WO₄ groups"}, {"frequency_cm-1": 140, "symmetry": "Au (∥ c)", "relative_intensity": 0, "raman_active": false, "kinetic_energy": "O 97%", "motion": "turns WO₄ groups"}, {"frequency_cm-1": 151, "symmetry": "Eu (⊥ c)", "relative_intensity": 0, "raman_active": false, "kinetic_energy": "O 86%", "motion": "turns WO₄ groups"}, {"frequency_cm-1": 161, "symmetry": "Eg", "relative_intensity": null, "raman_active": true, "kinetic_energy": "O 82%", "motion": "turns WO₄ groups"}, {"frequency_cm-1": 165, "symmetry": "Ag", "relative_intensity": null, "raman_active": true, "kinetic_energy": "O 87%", "motion": "turns WO₄ groups"}, {"frequency_cm-1": 174, "symmetry": "Eu (⊥ c)", "relative_intensity": 0, "raman_active": false, "kinetic_energy": "O 86%", "motion": "turns WO₄ groups"}, {"frequency_cm-1": 187, "symmetry": "Eu (⊥ c)", "relative_intensity": 0, "raman_active": false, "kinetic_energy": "O 93%", "motion": "turns WO₄ groups"}, {"frequency_cm-1": 210, "symmetry": "Ag", "relative_intensity": null, "raman_active": true, "kinetic_energy": "O 83%, Li 16%", "motion": "turns WO₄ groups"}, {"frequency_cm-1": 217, "symmetry": "Au (∥ c)", "relative_intensity": 0, "raman_active": false, "kinetic_energy": "O 83%"}, {"frequency_cm-1": 218, "symmetry": "Eg", "relative_intensity": null, "raman_active": true, "kinetic_energy": "O 85%", "motion": "turns WO₄ groups"}, {"frequency_cm-1": 268, "symmetry": "Au (∥ c)", "relative_intensity": 0, "raman_active": false, "kinetic_energy": "O 68%, Li 20%", "motion": "bends WO₄ groups"}, {"frequency_cm-1": 274, "symmetry": "Ag", "relative_intensity": null, "raman_active": true, "kinetic_energy": "O 63%, Li 30%", "motion": "bends WO₄ groups"}, {"frequency_cm-1": 276, "symmetry": "Eu (⊥ c)", "relative_intensity": 0, "raman_active": false, "kinetic_energy": "O 61%, Li 24%", "motion": "bends WO₄ groups"}, {"frequency_cm-1": 287, "symmetry": "Ag", "relative_intensity": null, "raman_active": true, "kinetic_energy": "O 49%, Li 47%"}, {"frequency_cm-1": 301, "symmetry": "Eu (⊥ c)", "relative_intensity": 6, "raman_active": false, "kinetic_energy": "O 72%, Li 21%", "motion": "bends WO₄ groups"}, {"frequency_cm-1": 302, "symmetry": "Eg", "relative_intensity": null, "raman_active": true, "kinetic_energy": "O 61%, Li 34%", "motion": "bends WO₄ groups"}, {"frequency_cm-1": 304, "symmetry": "Au (∥ c)", "relative_intensity": 0, "raman_active": false, "kinetic_energy": "O 75%, Li 16%", "motion": "bends WO₄ groups"}, {"frequency_cm-1": 307, "symmetry": "Eu (⊥ c)", "relative_intensity": 2, "raman_active": false, "kinetic_energy": "O 70%, Li 28%", "motion": "bends WO₄ groups"}, {"frequency_cm-1": 313, "symmetry": "Eg", "relative_intensity": null, "raman_active": true, "kinetic_energy": "O 84%", "motion": "bends WO₄ groups"}, {"frequency_cm-1": 313, "symmetry": "Ag", "relative_intensity": null, "raman_active": true, "kinetic_energy": "O 75%, Li 22%", "motion": "bends WO₄ groups"}, {"frequency_cm-1": 323, "symmetry": "Ag", "relative_intensity": null, "raman_active": true, "kinetic_energy": "O 69%, Li 28%", "motion": "bends WO₄ groups"}, {"frequency_cm-1": 323, "symmetry": "Eg", "relative_intensity": null, "raman_active": true, "kinetic_energy": "O 65%, Li 31%", "motion": "bends WO₄ groups"}, {"frequency_cm-1": 328, "symmetry": "Au (∥ c)", "relative_intensity": 0, "raman_active": false, "kinetic_energy": "O 58%, Li 38%", "motion": "bends WO₄ groups"}, {"frequency_cm-1": 337, "symmetry": "Eu (⊥ c)", "relative_intensity": 0, "raman_active": false, "kinetic_energy": "O 68%, Li 27%", "motion": "bends WO₄ groups"}, {"frequency_cm-1": 339, "symmetry": "Eg", "relative_intensity": null, "raman_active": true, "kinetic_energy": "O 68%, Li 30%", "motion": "bends WO₄ groups"}, {"frequency_cm-1": 343, "symmetry": "Au (∥ c)", "relative_intensity": 3, "raman_active": false, "kinetic_energy": "O 61%, Li 31%", "motion": "bends WO₄ groups"}, {"frequency_cm-1": 349, "symmetry": "Eu (⊥ c)", "relative_intensity": 0, "raman_active": false, "kinetic_energy": "O 55%, Li 41%"}, {"frequency_cm-1": 353, "symmetry": "Au (∥ c)", "relative_intensity": 3, "raman_active": false, "kinetic_energy": "O 73%, Li 25%"}, {"frequency_cm-1": 357, "symmetry": "Eg", "relative_intensity": null, "raman_active": true, "kinetic_energy": "O 62%, Li 33%", "motion": "bends WO₄ groups"}, {"frequency_cm-1": 358, "symmetry": "Ag", "relative_intensity": null, "raman_active": true, "kinetic_energy": "O 72%, Li 22%", "motion": "bends WO₄ groups"}, {"frequency_cm-1": 384, "symmetry": "Eg", "relative_intensity": null, "raman_active": true, "kinetic_energy": "Li 76%, O 23%"}, {"frequency_cm-1": 386, "symmetry": "Au (∥ c)", "relative_intensity": 5, "raman_active": false, "kinetic_energy": "Li 79%, O 20%"}, {"frequency_cm-1": 400, "symmetry": "Eu (⊥ c)", "relative_intensity": 8, "raman_active": false, "kinetic_energy": "Li 63%, O 36%"}, {"frequency_cm-1": 401, "symmetry": "Ag", "relative_intensity": null, "raman_active": true, "kinetic_energy": "Li 62%, O 38%"}, {"frequency_cm-1": 416, "symmetry": "Eu (⊥ c)", "relative_intensity": 9, "raman_active": false, "kinetic_energy": "Li 73%, O 26%"}, {"frequency_cm-1": 418, "symmetry": "Eg", "relative_intensity": null, "raman_active": true, "kinetic_energy": "Li 59%, O 40%"}, {"frequency_cm-1": 421, "symmetry": "Au (∥ c)", "relative_intensity": 6, "raman_active": false, "kinetic_energy": "Li 80%, O 19%"}, {"frequency_cm-1": 430, "symmetry": "Ag", "relative_intensity": null, "raman_active": true, "kinetic_energy": "Li 86%"}, {"frequency_cm-1": 435, "symmetry": "Au (∥ c)", "relative_intensity": 10, "raman_active": false, "kinetic_energy": "Li 60%, O 39%"}, {"frequency_cm-1": 442, "symmetry": "Eu (⊥ c)", "relative_intensity": 36, "raman_active": false, "kinetic_energy": "Li 66%, O 34%"}, {"frequency_cm-1": 445, "symmetry": "Ag", "relative_intensity": null, "raman_active": true, "kinetic_energy": "Li 54%, O 46%"}, {"frequency_cm-1": 450, "symmetry": "Au (∥ c)", "relative_intensity": 0, "raman_active": false, "kinetic_energy": "Li 53%, O 47%"}, {"frequency_cm-1": 452, "symmetry": "Ag", "relative_intensity": null, "raman_active": true, "kinetic_energy": "Li 71%, O 28%"}, {"frequency_cm-1": 452, "symmetry": "Eg", "relative_intensity": null, "raman_active": true, "kinetic_energy": "Li 63%, O 37%"}, {"frequency_cm-1": 454, "symmetry": "Eu (⊥ c)", "relative_intensity": 6, "raman_active": false, "kinetic_energy": "Li 81%, O 18%"}, {"frequency_cm-1": 457, "symmetry": "Ag", "relative_intensity": null, "raman_active": true, "kinetic_energy": "Li 69%, O 30%"}, {"frequency_cm-1": 461, "symmetry": "Eg", "relative_intensity": null, "raman_active": true, "kinetic_energy": "Li 70%, O 29%"}, {"frequency_cm-1": 467, "symmetry": "Eg", "relative_intensity": null, "raman_active": true, "kinetic_energy": "Li 68%, O 32%"}, {"frequency_cm-1": 474, "symmetry": "Au (∥ c)", "relative_intensity": 14, "raman_active": false, "kinetic_energy": "Li 72%, O 28%"}, {"frequency_cm-1": 480, "symmetry": "Eu (⊥ c)", "relative_intensity": 1, "raman_active": false, "kinetic_energy": "Li 66%, O 33%"}, {"frequency_cm-1": 487, "symmetry": "Ag", "relative_intensity": null, "raman_active": true, "kinetic_energy": "Li 73%, O 26%"}, {"frequency_cm-1": 492, "symmetry": "Eu (⊥ c)", "relative_intensity": 8, "raman_active": false, "kinetic_energy": "Li 70%, O 29%"}, {"frequency_cm-1": 506, "symmetry": "Au (∥ c)", "relative_intensity": 1, "raman_active": false, "kinetic_energy": "Li 90%"}, {"frequency_cm-1": 515, "symmetry": "Eg", "relative_intensity": null, "raman_active": true, "kinetic_energy": "Li 85%"}, {"frequency_cm-1": 825, "symmetry": "Au (∥ c)", "relative_intensity": 38, "raman_active": false, "kinetic_energy": "O 88%", "motion": "stretches W–O antisymmetrically"}, {"frequency_cm-1": 825, "symmetry": "Eg", "relative_intensity": null, "raman_active": true, "kinetic_energy": "O 88%", "motion": "stretches W–O antisymmetrically"}, {"frequency_cm-1": 834, "symmetry": "Eu (⊥ c)", "relative_intensity": 100, "raman_active": false, "kinetic_energy": "O 89%", "motion": "stretches W–O antisymmetrically"}, {"frequency_cm-1": 835, "symmetry": "Au (∥ c)", "relative_intensity": 13, "raman_active": false, "kinetic_energy": "O 88%", "motion": "stretches W–O antisymmetrically"}, {"frequency_cm-1": 838, "symmetry": "Ag", "relative_intensity": null, "raman_active": true, "kinetic_energy": "O 88%", "motion": "stretches W–O antisymmetrically"}, {"frequency_cm-1": 848, "symmetry": "Eg", "relative_intensity": null, "raman_active": true, "kinetic_energy": "O 88%", "motion": "stretches W–O antisymmetrically"}, {"frequency_cm-1": 850, "symmetry": "Ag", "relative_intensity": null, "raman_active": true, "kinetic_energy": "O 88%", "motion": "stretches W–O antisymmetrically"}, {"frequency_cm-1": 853, "symmetry": "Eu (⊥ c)", "relative_intensity": 8, "raman_active": false, "kinetic_energy": "O 88%", "motion": "stretches W–O antisymmetrically"}, {"frequency_cm-1": 869, "symmetry": "Ag", "relative_intensity": null, "raman_active": true, "kinetic_energy": "O 88%", "motion": "stretches W–O antisymmetrically"}, {"frequency_cm-1": 882, "symmetry": "Eg", "relative_intensity": null, "raman_active": true, "kinetic_energy": "O 88%", "motion": "stretches W–O antisymmetrically"}, {"frequency_cm-1": 894, "symmetry": "Au (∥ c)", "relative_intensity": 0, "raman_active": false, "kinetic_energy": "O 89%", "motion": "stretches W–O antisymmetrically"}, {"frequency_cm-1": 894, "symmetry": "Eu (⊥ c)", "relative_intensity": 0, "raman_active": false, "kinetic_energy": "O 89%", "motion": "stretches W–O antisymmetrically"}, {"frequency_cm-1": 951, "symmetry": "Ag", "relative_intensity": null, "raman_active": true, "kinetic_energy": "O 100%", "motion": "stretches W–O symmetrically"}, {"frequency_cm-1": 953, "symmetry": "Eu (⊥ c)", "relative_intensity": 0, "raman_active": false, "kinetic_energy": "O 99%", "motion": "stretches W–O symmetrically"}, {"frequency_cm-1": 957, "symmetry": "Au (∥ c)", "relative_intensity": 0, "raman_active": false, "kinetic_energy": "O 98%", "motion": "stretches W–O symmetrically"}, {"frequency_cm-1": 958, "symmetry": "Eg", "relative_intensity": null, "raman_active": true, "kinetic_energy": "O 98%", "motion": "stretches W–O symmetrically"}]}, "ground_state": {"method": "r²SCAN", "program": "dft", "energy_above_hull_meV_per_atom": 0, "magnetic_order": "none"}, "notes_on_the_results": {"notes": ["The Born charges, as means over directions and each element's atoms, are 1.15 for Li, 3.61 for W and −1.48 for O. A line's dipole needn't follow from the mean Born charges, since their principal values run from −2.89 to −0.71 for O."]}, "run_times": {"this_property": ["r²SCAN DFPT Γ-point phonons, permittivity and Born charges with their ground state (42 atoms, 3×3×3 k-mesh, further k-points of its own for the field's response): 85 s on 16 vCPUs (AMD EPYC)."]}}